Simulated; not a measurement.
{"formula": "BaAg6Au6", "space_group": "Immm", "property": "orbital make-up of the electronic states", "method": {"name": "r²SCAN, with Löwdin's projections of the states", "program": "our DFT code", "known_error": "In our tests on 61 crystals, our DFT code and VASP agreed within 0.05 eV on a centre and 1 point on a share nine times in ten, but another choice of orbitals often changes a share by 10 to 60% of itself, and typically moves a centre by 0.1 eV, or by 0.3 for an early metal's d and 0.7 for a metal's p."}, "notes": ["Our DFT code projects the states on free atoms' orbitals, made orthogonal by Löwdin's method, and our own script averages over energy, so counts and shares are approximate.", "A shell's centre is the mean energy of the middle 80% of its filled states, over all its element's atoms, and its marks are the means around their 10% and 90% points. Its count includes its share of the bonds, so a formally empty shell has one too.", "Energies are from the Fermi level, and states are counted down to −12 eV, or −17 for Ba 5p. A shell may have gaps between its marks, so its centre is a mean and needn't be a level. Weight in a distant band can pull a mark far out, and the centre too.", "Densities of states are of both spins, and are converged to about 5%, except beside narrow peaks and in dips. Those at the Fermi level are averaged over about 0.1 eV, so beside a steep edge they take in its tail.", "The empty d shell of Ba is projected on for the shares, and not for the counts.", "The d shell of Ba is wide enough to take in part of the neighbours' states, so its weight at the Fermi level can be too high.", "These states are calculated without spin–orbit coupling, which would split Au 5d and Ba 5p."], "caution": "Some of these results are doubtful; see the notes after them.", "values": {"filled_shells": {"Ba 5p": {"electrons_per_atom": 6.0, "centre_eV": -13.88, "lower_mark_eV": -13.9, "upper_mark_eV": -13.5}, "Ag 4d": {"electrons_per_atom": 9.9, "centre_eV": -4.66, "lower_mark_eV": -6.0, "upper_mark_eV": -3.3}, "Au 5d": {"electrons_per_atom": 9.8, "centre_eV": -4.52, "lower_mark_eV": -6.3, "upper_mark_eV": -2.9}}, "states_at_the_fermi_level_per_eV_per_atom": 0.25, "mean_states_per_eV_per_atom_in_ranges_from_the_fermi_level": {"−1.5 to 0 eV": 0.25, "−0.3 to 0 eV": 0.26, "0 to 0.3 eV": 0.27, "0 to 1.5 eV": 0.34}, "shares_at_the_fermi_level_percent": {"Ba 5d": 14, "Au 5d": 13, "Ag 4d": 6, "the rest": 68}, "states_at_the_fermi_level_per_eV_per_atom_of_its_element": {"Ba 5d": 0.46, "Ag 4d": 0.031, "Au 5d": 0.069}}, "structure": {"cell": {"a": 5.537, "b": 9.617, "c": 9.663}, "sites": [["Ba", "2a", 0, 0, 0], ["Ag", "4g", 0, 0.3566, 0], ["Ag", "4h", 0, 0.2711, 0.5], ["Ag", "4i", 0, 0, 0.357], ["Au", "4j", 0.5, 0, 0.2237], ["Au", "8k", 0.25, 0.25, 0.25]], "relaxed_in": "r²SCAN", "starting_structure": "a calculated one from the Alexandria database"}, "ground_state": {"method": "r²SCAN", "program": "our DFT code", "energy_above_hull_meV_per_atom": 28, "magnetic_order": "none"}, "notes_on_the_results": {"notes": ["Within 1.5 eV of the Fermi level the density of states, per eV and atom and averaged over about 0.1 eV, is highest (0.42) at +1.00 eV. Within 1.5 eV of the Fermi level it is lowest (0.19) at −1.35 eV.", "The rest of the states lies in shells that aren't named, such as most elements' outer s, or in no orbital, as between the atoms. At the Fermi level it is so large that the named shells are a poor description. Most metals' empty p shells aren't projected on, so their neighbours' counts and shares take in part of that weight."]}, "run_times": {"this_property": ["Our DFT code, r²SCAN single point with density of states, 2 runs (13 atoms, 8×8×8 k-mesh, 14×14×14 k-mesh for the density of states): 67 to 81 s each on 16 vCPUs (AMD EPYC).", "Of these, the runs added for the analysis of the shells (methods run: r²SCAN) used 18 vCPU-minutes.", "Of these, the runs added for the analysis of the Fermi level (methods run: r²SCAN) used 22 vCPU-minutes.", "A calculation may also rest on runs that weren't added for it."]}}